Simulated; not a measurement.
{"property": "energy of a planar fault in a random alloy", "host": "ZnSe", "host_structure": "zinc-blende", "alloy": "Zn(1−x)Be(x)Se at x = 0.167", "fault": "intrinsic stacking fault on (1 1 1)", "series": ["The intrinsic stacking fault on (1 1 1) in zinc-blende Zn(1−x)Be(x)Se"], "definition": "The energy is the excess over the same cell before it slips, for each unit of area. It's the mean over six planes, each slipped in turn in its three directions, with no atoms changing places, and so with no segregation. The alloy is taken as random, in the host's structure, and needn't be stable so.", "method": "r²SCAN, with plane waves and PAW, in a leaning periodic cell of 144 atoms with no vacuum, and one fault in its 19 Å. The cell is a special quasirandom one of our own making, with as many guests in each plane, annealed so that their pairs, and the changes in those on slipping, are near a random alloy's. Its volume and atoms were relaxed. After each slip the atoms and the cell's height relaxed again. The plane waves faded out smoothly about a cutoff of 450 eV, with Gaussian smearing of 0.02 eV, and energies are taken to zero width. It was relaxed on 2×2×1 k-points, and its energy is on 3×3×1. The DFT code's search for lower electronic states ran on each final structure, and included magnetic ones. HSE06 and PBEsol repeated every slip as single points on r²SCAN's structures, at 300 and 300 eV. The structures were scaled by 0.994 for PBEsol, which brings the pure host to that functional's own volume. HSE06 took the coarser mesh, and its energies add r²SCAN's change from that to the finer one. There is no spin–orbit coupling, and no vibration or temperature. r²SCAN took 3 such cells, from different seeds, and the energy is their mean. The other methods took the first alone, and add r²SCAN's change from that to the mean. The details below are the first's.", "known_errors": "The changes from the pure host missed their check against six measured alloys, of Cu, Ag, Ni and Ge. All fell, as measured, but five fell too far, and the median error was 91% (19 mJ/m²). In Cu that can take the energy below zero, where the measured ones stay positive. The one semiconductor was GeSi, whose measured change is within its own error. Real alloys needn't be random. Denser k-meshes moved three metallic alloys' energies by about 2 mJ/m² or less, which is up to a third of a small one. Six pure metals in this short cell were within 3 mJ/m² of their own records, which is 16% for Ag. Dilute cells from different seeds can be alike, and then understate the error.", "fault_energy_mJ_per_m2": {"r2SCAN": 21.0, "HSE06": 15.9, "PBEsol": 19.8}, "agreement": "The methods agree on the sign. They span 5.1, or 27% of their mean size.", "by_cell_r2SCAN_mJ_per_m2": [21.6, 21.0, 20.3], "by_slip_mJ_per_m2": {"r2SCAN": [15.8, 28.2, 23.5, 18.2, 20.4, 22.6, 21.2, 24.2, 21.1, 22.2, 18.5, 12.5, 23.2, 20.3, 23.9, 23.5, 21.4, 28.3], "HSE06": [9.6, 24.3, 18.9, 12.6, 15.1, 17.6, 16.1, 19.8, 16.0, 17.3, 12.8, 5.8, 18.3, 15.2, 19.2, 18.6, 16.3, 24.4], "PBEsol": [14.6, 26.9, 22.4, 17.0, 19.3, 21.5, 19.9, 22.9, 19.8, 21.0, 17.2, 11.3, 22.1, 19.2, 22.7, 22.4, 20.1, 27.2]}, "standard_deviation_of_single_slips_r2SCAN_mJ_per_m2": 3.9, "at_the_fault_r2SCAN": {"on_the_coarser_mesh_mJ_per_m2": 21.6, "expansion_along_the_normal_ang": 0.025, "bonds_across_a_plane": {"Be–Se": {"count": 6.0, "mean_ang": 2.276}, "Se–Zn": {"count": 30.0, "mean_ang": 2.451}}}, "before_the_slip_r2SCAN": {"a_ang": 5.582, "a_over_the_host's": 0.985, "bonds_in_the_cell": {"Be–Se": {"count": 48.0, "mean_ang": 2.276}, "Se–Zn": {"count": 240.0, "mean_ang": 2.448}}, "mean_bader_charges_e": {"Zn": 0.84, "Be": 1.64, "Se": -0.97}, "cell_ang": [[11.84, -6.836, 0.0], [0.0, 13.672, 0.0], [0.0, 0.0, 19.335]], "atoms_ang": ["Zn 1.964 1.135 0.421", "Zn 3.967 4.550 0.410", "Zn 6.002 1.092 0.399", "Zn 7.953 4.545 0.382", "Be 9.860 1.092 0.402", "Zn -0.062 11.357 0.441", "Zn 1.932 7.984 0.401", "Zn 3.978 -2.276 0.387", "Zn 5.986 8.025 0.411", "Be 7.936 -2.287 0.397", "Zn 9.798 -5.663 0.412", "Zn -0.088 4.582 0.356", "Se 1.952 1.130 2.856", "Se 3.999 4.538 2.853", "Se 5.968 1.129 2.829", "Se 8.037 4.653 2.835", "Se 9.902 1.135 2.669", "Se -0.136 11.510 2.895", "Se 1.976 7.989 2.832", "Se 3.923 -2.271 2.821", "Se 6.036 8.049 2.870", "Se 7.903 -2.443 2.699", "Se 9.711 -5.752 2.880", "Se -0.021 4.529 2.793", "Zn 3.963 2.229 3.686", "Zn 5.988 5.723 3.642", "Zn 7.964 2.317 3.570", "Be 9.841 5.752 3.613", "Zn -0.006 9.174 3.644", "Zn 1.954 -1.147 3.722", "Zn 3.971 9.122 3.656", "Zn 5.964 -1.188 3.609", "Be 7.890 -4.569 3.582", "Zn 9.815 -1.153 3.555", "Zn -0.086 2.236 3.611", "Zn 1.974 5.676 3.613", "Se 3.949 2.070 6.133", "Se 5.890 5.665 6.078", "Se 7.949 2.304 6.011", "Se 9.887 5.734 5.872", "Se 0.180 9.239 6.103", "Se 2.134 -1.204 6.183", "Se 3.828 9.179 6.100", "Se 5.823 -1.066 6.070", "Se 7.837 -4.512 5.859", "Se 9.838 -1.082 6.007", "Se -0.014 2.254 6.043", "Se 1.960 5.662 6.049", "Zn 0.054 -0.056 6.828", "Zn 1.995 3.359 6.854", "Be 3.987 -0.061 6.917", "Zn 5.913 3.342 6.876", "Zn 7.849 0.033 6.884", "Zn 9.935 3.470 6.804", "Zn 0.004 6.898 6.841", "Be 2.047 10.312 6.888", "Zn 3.910 6.861 6.873", "Zn 5.873 -3.382 6.833", "Zn 7.903 6.865 6.770", "Zn 9.824 -3.404 6.783", "Se 0.018 -0.018 9.269", "Se 1.970 3.391 9.282", "Se 4.100 -0.068 9.230", "Se 5.910 3.238 9.321", "Se 7.787 0.083 9.335", "Se 9.896 3.444 9.243", "Se -0.032 6.876 9.281", "Se 2.129 10.355 9.168", "Se 3.925 6.825 9.308", "Se 5.809 -3.351 9.284", "Se 7.872 6.814 9.229", "Se 9.805 -3.406 9.228", "Zn 2.062 1.075 10.043", "Zn 3.968 4.518 10.095", "Be 5.931 1.104 10.070", "Zn 7.870 4.503 10.086", "Zn 9.825 1.178 10.146", "Zn 0.072 11.359 10.082", "Zn 1.960 8.064 10.076", "Be 3.977 -2.234 9.981", "Zn 5.911 8.008 10.073", "Zn 7.833 -2.247 10.081", "Zn 9.857 -5.706 10.060", "Zn -0.027 4.559 10.054", "Se 1.982 1.133 12.490", "Se 3.942 4.596 12.527", "Se 6.054 1.201 12.359", "Se 7.884 4.386 12.538", "Se 9.855 1.257 12.608", "Se -0.014 11.236 12.537", "Se 1.806 8.089 12.527", "Se 3.951 -2.247 12.261", "Se 5.919 7.977 12.512", "Se 7.909 -2.300 12.512", "Se 9.869 -5.769 12.497", "Se -0.021 4.571 12.491", "Zn 4.014 2.266 13.252", "Zn 5.966 5.681 13.340", "Be 7.909 2.244 13.255", "Zn 9.845 5.605 13.339", "Be -0.060 9.122 13.302", "Zn 1.971 -1.186 13.242", "Zn 3.903 9.168 13.242", "Zn 5.913 -1.098 13.207", "Zn 7.921 -4.588 13.376", "Zn 9.856 -1.098 13.342", "Zn -0.023 2.280 13.336", "Zn 1.941 5.766 13.299", "Se 3.948 2.313 15.690", "Se 6.075 5.799 15.779", "Se 7.868 2.204 15.536", "Se 9.729 5.727 15.788", "Se -0.036 9.101 15.556", "Se 1.921 -1.108 15.685", "Se 3.974 9.169 15.694", "Se 5.912 -1.145 15.662", "Se 8.023 -4.644 15.829", "Se 9.849 -1.329 15.781", "Se -0.150 2.359 15.792", "Se 1.990 5.741 15.738", "Zn -0.080 0.030 16.531", "Zn 1.933 3.431 16.508", "Zn 3.935 0.010 16.495", "Zn 5.973 3.445 16.479", "Zn 7.912 -0.050 16.552", "Zn 9.814 3.369 16.472", "Zn -0.056 6.831 16.512", "Zn 1.929 10.256 16.476", "Zn 4.007 6.875 16.527", "Zn 6.006 -3.425 16.531", "Be 7.927 6.857 16.536", "Be 9.819 -3.458 16.567", "Se -0.045 -0.004 18.969", "Se 1.943 3.441 18.944", "Se 3.967 0.018 18.926", "Se 5.958 3.392 18.922", "Se 8.031 -0.096 19.033", "Se 9.858 3.214 18.935", "Se -0.127 6.917 18.959", "Se 1.961 10.274 18.920", "Se 3.966 6.874 18.969", "Se 6.068 -3.314 18.978", "Se 7.895 6.813 18.788", "Se 9.734 -3.369 18.852"]}, "run_times": ["r²SCAN relaxation of the perfect crystal, in the DFT code (2 atoms): 9 s on 8 vCPUs (AMD EPYC).", "r²SCAN relaxation and single point of the perfect alloy, in the DFT code, 3 runs (144 atoms): 756 to 1,118 s each on 16 vCPUs (AMD EPYC, Intel Xeon).", "r²SCAN relaxation and single point of the alloy, slipped on one plane, in the DFT code, 54 runs (144 atoms): 434 to 3,775 s each on 16 vCPUs (AMD EPYC, AMD EPYC 9755, Intel Xeon).", "HSE06 single points on r²SCAN's structures, in the DFT code (144 atoms): 251 s on one H100.", "PBEsol search for the perfect crystal's volume, in the DFT code (2 atoms): 4 s on 8 vCPUs (AMD EPYC).", "PBEsol single points on r²SCAN's structures, in the DFT code, 19 runs (144 atoms): 215 to 694 s each on 16 vCPUs (AMD EPYC, AMD EPYC 9755, Intel Xeon, Intel Xeon 6975P-C, Intel Xeon Platinum 8259CL, Intel Xeon Platinum 8488C)."]}